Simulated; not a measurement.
{"material": "MoSe₂ on SnSb₂Te₄", "family": "stacked monolayers of unlike semiconductors", "design": {"first": "SnSb2Te4", "second": "MoSe2"}, "what": "The band offsets of one monolayer on another. The barrier for an electron is the second sheet's conduction edge less the first's, and for a hole the first's valence edge less the second's. Where a sheet's two faces are of different elements, the one named last faces the other sheet. A polar sheet's free structure may be given either way up. No sheet's stability was tested. Structures are Cartesian, in Å.", "method": "Each free sheet is relaxed in r²SCAN+rVV10 within its structure type, after a rough relaxation in PBEsol. Its band edges against the vacuum are HSE06's, with r²SCAN's shift by spin–orbit coupling. A slightly strained common cell, relaxed in r²SCAN+rVV10, adds the dipole that joining makes. It stands for a twisted or incommensurate stack, on which the spacing and binding depend. The sheets' mixing of states and screening of each other are left out, as are excitons, and an alloy is one ordered cell. All is in VASP, without spin polarisation.", "check_against_measurements": {"summary": "No barrier for electrons was scored against a measurement in this family. Five between dichalcogenides of Mo, W or Pt were missed by 0.07 eV on average (Baranowski 2017, Li 2021, Catanzaro 2023, Zhao 2024, Zhang 2025). The one that was found for another sheet, from MoS₂ into BN, is converted from two measurements for holes that disagree (Xing 2020, Huberich 2026), and the calculation is 1.3 eV under their mean. The barrier for holes failed its check, mostly through doubtful measurements that it missed by up to 2.8 eV, as from WSe₂ into SnS₂ (Zribi 2019). It was 0.4 to 0.5 eV too small into BN from three dichalcogenides (Ulstrup 2019, Sushko 2020, Magorrian 2022), and 0.4 too large from MoSe₂ into PbI₂ (Xiao 2020). From WS₂ into GaS it is 0.97 eV, against 0.58 for stoichiometric GaS and 0.92 for a sulphur-poor film (Lu 2021). The least change below is a guess from those misses. No binding energy was checked.", "properties": {"barrier for electrons": {"bar": "unchecked", "least_change_taken_as_resolved": "0.6 eV"}}, "failed": {"barrier for holes": "an error in a change of 1.12 eV, against a bar of 0.35 and 1.07 for predicting no change, mostly through three doubtful measurements among nine"}}, "first": {"name": "SnSb2Te4", "formula": "SnSb2Te4", "structure_type": "seven planes, like GeBi₂Te₄", "edges_against_the_facing_vacuum_eV": {"r2SCAN": {"valence": -5.018, "conduction": -4.162}, "HSE06": {"valence": -5.117, "conduction": -4.16}, "HSE06_with_spin_orbit_shift": {"valence": -5.003, "conduction": -4.419}}, "edges_in_this_cell's_zone": ["0.12 Å⁻¹ from Γ", "Γ"], "gap_eV": 0.585, "least_direct_gap_eV": 0.7, "vacuum_rise_from_far_to_facing_side_eV": 0.0, "before_relaxing": {"symbols": ["Sn", "Te", "Te", "Sb", "Sb", "Te", "Te"], "cell": [[4.36111, 0.0, 0.0], [-2.180555, 3.776832, 0.0], [0.0, 0.0, 25.060336]], "positions": [[0.0, 0.0, 12.530168], [0.0, 2.517888, 10.63714], [2.180555, 1.258944, 14.423196], [2.180555, 1.258944, 8.655442], [-0.0, 2.517888, 16.404894], [0.0, 0.0, 7.0], [0.0, 0.0, 18.060336]]}, "relaxed": {"symbols": ["Sn", "Te", "Te", "Sb", "Sb", "Te", "Te"], "cell": [[4.321106, 0.0, 0.0], [-2.160553, 3.742188, 0.0], [0.0, 0.0, 25.060537]], "positions": [[0.0, 0.0, 12.530268], [-0.0, 2.494792, 10.636823], [2.160553, 1.247396, 14.423714], [2.160553, 1.247396, 8.658553], [-0.0, 2.494792, 16.401983], [0.0, 0.0, 7.0], [0.0, 0.0, 18.060537]]}}, "second": {"name": "MoSe2", "formula": "MoSe2", "structure_type": "trigonal prisms, like MoS₂", "edges_against_the_facing_vacuum_eV": {"r2SCAN": {"valence": -5.551, "conduction": -3.987}, "HSE06": {"valence": -5.744, "conduction": -3.84}, "HSE06_with_spin_orbit_shift": {"valence": -5.643, "conduction": -3.849}}, "edges_in_this_cell's_zone": ["K", "K"], "gap_eV": 1.795, "least_direct_gap_eV": 1.795, "vacuum_rise_from_far_to_facing_side_eV": 0.0, "before_relaxing": {"symbols": ["Se", "Mo", "Se"], "cell": [[3.3536, 0.0, 0.0], [-1.6768, 2.904303, 0.0], [0.0, 0.0, 17.349461]], "positions": [[-0.0, 1.936202, 7.0], [0.0, 0.0, 8.674731], [-0.0, 1.936202, 10.349461]]}, "relaxed": {"symbols": ["Se", "Mo", "Se"], "cell": [[3.307754, 0.0, 0.0], [-1.653877, 2.864599, 0.0], [0.0, 0.0, 17.318361]], "positions": [[-0.0, 1.909733, 7.0], [-0.0, 0.0, 8.65918], [-0.0, 1.909733, 10.318361]]}}, "alignment": "type I, with both carriers lowest in SnSb₂Te₄", "barriers_from_first_into_second_eV": {"electron": 0.608, "hole": 0.602}, "stack": {"principal_strains": [[0.0063, 0.0063], [-0.0062, -0.0062]], "spacing_A": 3.575, "rigid_binding_meV_per_A2": 15.81, "rise_of_second_sheet_by_the_dipole_eV": 0.038, "before_relaxing": {"symbols": ["Sn", "Te", "Te", "Sb", "Sb", "Te", "Te", "Sn", "Te", "Te", "Sb", "Sb", "Te", "Te", "Sn", "Te", "Te", "Sb", "Sb", "Te", "Te", "Sn", "Te", "Te", "Sb", "Sb", "Te", "Te", "Se", "Mo", "Se", "Se", "Mo", "Se", "Se", "Mo", "Se", "Se", "Mo", "Se", "Se", "Mo", "Se", "Se", "Mo", "Se", "Se", "Mo", "Se"], "cell": [[8.697025, 0.0, 0.0], [-4.348512, 7.531845, 0.0], [0.0, 0.0, 31.807898]], "positions": [[0.0, 0.0, 12.530268], [0.0, 2.510615, 10.636823], [2.174256, 1.255307, 14.423714], [2.174256, 1.255307, 8.658553], [0.0, 2.510615, 16.401983], [0.0, 0.0, 7.0], [0.0, 0.0, 18.060537], [-2.174256, 3.765922, 12.530268], [-2.174256, 6.276537, 10.636823], [0.0, 5.02123, 14.423714], [0.0, 5.02123, 8.658553], [-2.174256, 6.276537, 16.401983], [-2.174256, 3.765922, 7.0], [-2.174256, 3.765922, 18.060537], [4.348512, 0.0, 12.530268], [4.348512, 2.510615, 10.636823], [6.522769, 1.255307, 14.423714], [6.522769, 1.255307, 8.658553], [4.348512, 2.510615, 16.401983], [4.348512, 0.0, 7.0], [4.348512, 0.0, 18.060537], [2.174256, 3.765922, 12.530268], [2.174256, 6.276537, 10.636823], [4.348512, 5.02123, 14.423714], [4.348512, 5.02123, 8.658553], [2.174256, 6.276537, 16.401983], [2.174256, 3.765922, 7.0], [2.174256, 3.765922, 18.060537], [4.658512, 2.680615, 24.807898], [5.279729, 4.473911, 23.148718], [4.658512, 2.680615, 21.489537], [0.931216, 6.984526, 24.807898], [5.900945, 1.245978, 23.148718], [0.931216, 6.984526, 21.489537], [1.552432, 3.756593, 24.807898], [2.173648, 5.549889, 23.148718], [1.552432, 3.756593, 21.489537], [2.173648, 0.528659, 24.807898], [2.794864, 2.321956, 23.148718], [2.173648, 0.528659, 21.489537], [-1.553648, 4.83257, 24.807898], [-0.932432, 6.625867, 23.148718], [-1.553648, 4.83257, 21.489537], [7.764593, 1.604637, 24.807898], [-0.311216, 3.397934, 23.148718], [7.764593, 1.604637, 21.489537], [4.037296, 5.908548, 24.807898], [0.31, 0.17, 23.148718], [4.037296, 5.908548, 21.489537]]}, "relaxed": {"symbols": ["Sn", "Te", "Te", "Sb", "Sb", "Te", "Te", "Sn", "Te", "Te", "Sb", "Sb", "Te", "Te", "Sn", "Te", "Te", "Sb", "Sb", "Te", "Te", "Sn", "Te", "Te", "Sb", "Sb", "Te", "Te", "Se", "Mo", "Se", "Se", "Mo", "Se", "Se", "Mo", "Se", "Se", "Mo", "Se", "Se", "Mo", "Se", "Se", "Mo", "Se", "Se", "Mo", "Se"], "cell": [[8.697025, 0.0, 0.0], [-4.348512, 7.531845, 0.0], [0.0, 0.0, 31.950941]], "positions": [[0.000432, 0.000678, 12.521137], [-9.5e-05, 2.510866, 10.630423], [2.172668, 1.253817, 14.408152], [2.174146, 1.255283, 8.643102], [-0.001912, 2.507124, 16.390088], [-9.2e-05, -5.4e-05, 7.000007], [0.002396, 0.003182, 18.044912], [6.522746, 3.765774, 12.51992], [-2.173944, 6.276355, 10.630681], [0.000404, 5.022339, 14.409287], [0.000109, 5.021309, 8.64369], [-2.174485, 6.279058, 16.391681], [6.522699, 3.765786, 7.0], [6.517344, 3.758844, 18.041131], [4.34794, -0.001064, 12.519861], [4.348564, 2.510706, 10.63086], [6.525135, 1.255021, 14.408521], [6.522878, 1.255264, 8.64317], [4.348928, 2.511613, 16.388453], [4.348516, 0.000213, 7.000042], [4.34045, 0.004335, 18.038554], [2.174394, 3.766233, 12.520319], [2.173979, 6.276352, 10.630283], [4.347327, 5.021836, 14.408328], [4.348336, 5.021193, 8.643177], [2.175861, 6.276613, 16.389418], [2.174372, 3.765851, 7.000072], [2.185331, 3.765376, 18.029886], [4.659304, 2.680914, 24.94477], [5.279775, 4.473419, 23.278029], [4.657633, 2.679935, 21.605397], [0.931982, 6.985951, 24.948861], [5.901592, 1.24672, 23.278641], [0.938649, 6.979314, 21.62032], [1.55235, 3.754767, 24.950941], [2.175961, 5.54871, 23.287384], [1.545493, 3.75685, 21.629165], [2.172103, 0.528918, 24.945335], [2.795061, 2.320383, 23.280206], [2.173354, 0.529764, 21.605504], [-1.55551, 4.833858, 24.947811], [-0.931555, 6.628685, 23.281608], [-1.549737, 4.838211, 21.617385], [7.763664, 1.60314, 24.946348], [-0.314601, 3.397967, 23.285829], [7.76294, 1.608295, 21.60813], [4.040183, 5.908841, 24.946919], [0.309409, 0.169883, 23.275558], [4.035868, 5.903692, 21.610058]]}}, "run_times": ["r²SCAN+rVV10 relaxation of a free sheet in VASP, on 8×8 k-points (7 atoms): 630 s on 16 vCPUs (AMD EPYC).", "r²SCAN and HSE06 bands of a free sheet in VASP, on 12×12 k-points (7 atoms): 461 s on 16 vCPUs (AMD EPYC).", "r²SCAN bands of a free sheet with spin–orbit coupling in VASP, on 24×24 k-points (7 atoms): 1,059 s on 16 vCPUs (Intel Xeon).", "r²SCAN+rVV10 relaxation of a free sheet in VASP, on 10×10 k-points (3 atoms): 293 s on 16 vCPUs (Intel Xeon).", "r²SCAN and HSE06 bands of a free sheet in VASP, on 18×18 k-points (3 atoms): 258 s on 16 vCPUs (Intel Xeon).", "r²SCAN bands of a free sheet with spin–orbit coupling in VASP, on 36×36 k-points (3 atoms): 449 s on 16 vCPUs (Intel Xeon).", "r²SCAN+rVV10 search for the stack's spacing in VASP, on 3×3 k-points (49 atoms): 1,756 s on 16 vCPUs (AMD EPYC).", "r²SCAN+rVV10 relaxation of the stack in VASP, on 3×3 k-points (49 atoms): 1,864 s on 16 vCPUs (Intel Xeon).", "r²SCAN+rVV10 energy and dipole of the stack in VASP, on 3×3 k-points (49 atoms): 903 s on 16 vCPUs (AMD EPYC).", "r²SCAN+rVV10 energy and dipole of the stack's lower sheet in VASP, on 3×3 k-points (28 atoms): 319 s on 16 vCPUs (AMD EPYC).", "r²SCAN+rVV10 energy and dipole of the stack's upper sheet in VASP, on 3×3 k-points (21 atoms): 571 s on 16 vCPUs (Intel Xeon)."]}